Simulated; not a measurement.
{"formula": "Co4Rh5", "space_group": "I4/mmm", "property": "orbital make-up of the electronic states", "method": {"name": "r²SCAN, with Löwdin's projections of the states", "program": "our DFT code", "known_error": "In our tests on 61 crystals, our DFT code and VASP agreed within 0.05 eV on a centre and 1 point on a share nine times in ten, but another choice of orbitals often changes a share by 10 to 60% of itself, and typically moves a centre by 0.1 eV, or by 0.3 for an early metal's d and 0.7 for a metal's p."}, "notes": ["Our DFT code projects the states on free atoms' orbitals, made orthogonal by Löwdin's method, and our own script averages over energy, so counts and shares are approximate.", "A shell's centre is the mean energy of the middle 80% of its filled states, over all its element's atoms, and its marks are the means around their 10% and 90% points. Its count includes its share of the bonds, so a formally empty shell has one too.", "Energies are from the Fermi level, and states are counted down to −12 eV. A shell may have gaps between its marks, so its centre is a mean and needn't be a level. Weight in a distant band can pull a mark far out, and the centre too.", "Densities of states are of both spins, and are converged to about 5%, except beside narrow peaks and in dips. Those at the Fermi level are averaged over about 0.1 eV, so beside a steep edge they take in its tail.", "The rest of the states lies in shells that aren't named, such as most elements' outer s, or in no orbital, as between the atoms. Most metals' empty p shells aren't projected on, so their neighbours' counts and shares take in part of that weight.", "The remaining notes are on the crystal's structure and ground state.", "r²SCAN puts the magnetic metals Cr, Fe and Co too low in energy beside many of their compounds, so one that has been made can seem unstable, most of all where that element is among its competing phases.", "r²SCAN can give a metal moments that are too large, or that the real one lacks, and can choose the wrong order."], "caution": "The crystal's structure or ground state is in some doubt; see the notes after the results.", "values": {"filled_shells": {"Co 3d": {"electrons_per_atom": 7.6, "centre_eV": -2.91, "lower_mark_eV": -5.0, "upper_mark_eV": -0.8}, "Rh 4d": {"electrons_per_atom": 8.3, "centre_eV": -3.0, "lower_mark_eV": -5.4, "upper_mark_eV": -0.6}}, "states_at_the_fermi_level_per_eV_per_atom": 0.8, "mean_states_per_eV_per_atom_in_ranges_from_the_fermi_level": {"−1.5 to 0 eV": 1.37, "−0.3 to 0 eV": 1.01, "0 to 0.3 eV": 0.9, "0 to 1.5 eV": 1.1}, "shares_at_the_fermi_level_percent": {"Rh 4d": 51, "Co 3d": 40, "the rest": 9}, "states_at_the_fermi_level_per_eV_per_atom_of_its_element": {"Co 3d": 0.72, "Rh 4d": 0.74}}, "structure": {"cell": {"a": 7.869, "c": 3.723}, "sites": [["Co", "8i", 0.3408, 0, 0], ["Rh", "2a", 0, 0, 0], ["Rh", "8h", 0.3303, 0.3303, 0]], "relaxed_in": "r²SCAN", "starting_structure": "a calculated one from the Alexandria database"}, "ground_state": {"method": "r²SCAN", "program": "our DFT code", "energy_above_hull_meV_per_atom": 70, "magnetic_order": "ferromagnetic"}, "notes_on_the_results": {"notes": ["Within 1.5 eV of the Fermi level the density of states, per eV and atom and averaged over about 0.1 eV, is highest (1.63) at −1.20 eV. Within 1.5 eV of the Fermi level it is lowest (0.68) at the upper end of that range.", "The remaining notes are on the crystal's structure and ground state.", "The ground state leaves out spin–orbit coupling, which is strong on Rh, and can change or remove the moments, and with them the order and any gap."]}, "run_times": {"this_property": ["Our DFT code, r²SCAN single point with density of states (9 atoms, 11×11×11 k-mesh, 20×20×20 k-mesh for the density of states, spin-polarised): 1.9 min on 16 vCPUs (Intel Xeon)."]}}